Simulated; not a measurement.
{"formula": "CsRbMoO4", "space_group": "P2_1/m", "property": "refractive index and optical absorption", "method": {"name": "r²SCAN by independent particles, moved to HSE06's gap, without excitons, local fields, phonons or spin–orbit coupling", "program": "dft", "known_error": "In our tests on 54 crystals with direct gaps over 1.2 eV, it missed the refractive index measured below the gap by 3% on average, while Abbe numbers were about a quarter too high, and absorption near the edge was often only half the measured."}, "notes": ["The onsets share the error of HSE06's gap. In our tests on 35 oxides of early transition metals to which it gave over 4 eV, HSE06's gap was always wider than the measured one, mostly an edge of absorption, by 1.0 eV on average.", "Coordinates of k are in the reciprocal axes of the conventional cell.", "The remaining notes are on the crystal's structure and ground state.", "In a wide-gap oxide of Ti, V, Nb, Ta, Mo or W, the gap in r²SCAN is typically 0 to 15% below the measured edge of absorption, by our tests."], "structure": {"cell": {"a": 5.749, "b": 6.367, "c": 8.507, "beta": 104.69}, "sites": [["Cs", "2e", 0.1525, 0.25, 0.1163], ["Rb", "2e", 0.7919, 0.25, 0.4697], ["Mo", "2e", 0.4068, 0.25, 0.7392], ["O", "2e", 0.3105, 0.25, 0.5219], ["O", "2e", 0.725, 0.25, 0.7944], ["O", "4f", 0.2925, 0.0216, 0.8102]], "relaxed_in": "r²SCAN", "starting_structure": "a calculated one from the Alexandria database"}, "values": {"refractive_index_at_long_wavelengths": 1.75, "electronic_permittivity": 3.07, "refractive_index_at_589_nm": 1.78, "refractive_index_at_589_nm_by_polarisation": {"nearly perpendicular to the ab plane": 1.76, "at 8° from a": 1.79, "along b": 1.79}, "birefringence_at_long_wavelengths": 0.025, "birefringence_at_589_nm": 0.027, "abbe_number": 37, "onset_of_direct_absorption_at_1_per_μm_eV": 6.17, "onset_above_band_gap_eV": 0.05, "onset_of_direct_absorption_at_10_per_μm_eV": 6.22, "direct_absorption_at_589_nm_per_μm": 0, "efficiency_of_an_ideal_solar_cell_0.5_μm_thick_by_direct_absorption_percent": 0.0}, "ground_state": {"method": "r²SCAN", "program": "dft", "energy_above_hull_meV_per_atom": 26, "magnetic_order": "none"}, "notes_on_the_results": {"notes": ["Every transition is moved up by 1.08 eV, which makes the least direct gap 6.13 eV, as in HSE06. That is also its band gap, to within 0.02 eV.", "The transition across r²SCAN's least direct gap, at the zone-boundary point k = (0.5, 0, 0), is forbidden or nearly so: its Kane energy 2|p|²/m is under 0.01 eV. The first transition at that point whose mean Kane energy is 1 eV or more lies 0.25 eV higher. But absorption is strong just above that gap, so the transition across the least direct gap doesn't describe the edge.", "The polarisations' onsets lie close together: their spread, from where one reaches 1 per μm to where all do, is 0.08 eV.", "Up to 13 eV, the mean ε₂, smoothed by 0.1 eV, has peaks of 7.3 at 6.5 eV, 3.9 at 8.3 eV, 5.9 at 9.3 eV and 4.7 at 10.8 eV."]}, "run_times": {"this_property": ["HSE06 single point with band energies (14 atoms, 24 k-points, bands at 7 k-points): 30 s on 16 vCPUs (Intel Xeon).", "r²SCAN single point with independent-particle optics (14 atoms, 60 k-points, 124 bands, k·p interpolation between the k-points): 78 s on 4 vCPUs (Intel Xeon).", "r²SCAN single point with independent-particle optics (14 atoms, 60 k-points, 1 k-point for the optics, 44 empty bands): 34 s on 4 vCPUs (Intel Xeon).", "Together these used 15 vCPU-minutes."]}}